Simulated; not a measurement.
{"formula": "LiCa3OsO6", "space_group": "R-3c", "property": "Mössbauer parameters", "of": {"nucleus": "189Os"}, "method": {"name": "r²SCAN", "program": "dft", "known_error": "These runs use the DFT code's usual PAW data, as the ground state did."}, "notes": ["The parameters are for atoms at rest. Velocities are for the γ ray of 36.2 keV. The coupling is eQVzz, for the ground level's tabulated quadrupole moment Q of +860 mb (Stone, IAEA, INDC(NDS)-0833, 2021).", "The hyperfine field rests on the calculated magnetic order, leaves out its orbital and dipolar parts, which can be as large, and isn't given as a value. It has hardly been tested at this nucleus, and may be several times off.", "The isomer shift is against a source of ¹⁸⁹Ir, from the density at the nucleus by a straight line that is fitted to the measured shifts of 5 sites. So few sites, none of them in an alloy, make the known error itself unsure, and three of them are complex ions, which we calculated in salts of our own choice. We haven't compared this nucleus's calculated couplings with measured ones.", "Spin–orbit coupling is left out, which can move the gradients at and beside Os. In our tests it moved some heavy elements' by next to nothing, and Bi's in Bi₂Se₃ by over half.", "The gradients are those of the magnetic state, whose order, uneven filling of the orbitals or slight distortion can give a site a gradient or an asymmetry that the structure's symmetry forbids.", "The gradient at Os depends on how its open d shell is filled, which spin–orbit coupling, left out here, can change. In our tests on four salts of Fe with nearly degenerate d orbitals, the splittings were mostly 1.6 to 3 times too large.", "The remaining notes are on the crystal's structure and ground state.", "With spin–orbit coupling a gap in r²SCAN is usually too narrow, so it needn't be nearer the real one than the gap without.", "The magnetic orders were compared without spin–orbit coupling, which is strong on Os, and can change which is lowest.", "r²SCAN can choose the wrong magnetic order, or give one to a crystal that really has none."], "caution": "The crystal's structure or ground state is in some doubt; see the notes after the results.", "values": {"sites": {"Os": {"isomer_shift_mm_per_s": -0.33, "quadrupole_coupling_mm_per_s": -0.84, "Vzz_1e21_V_per_m2": -1.18, "asymmetry": 0, "Vzz_axis": "along c", "contact_hyperfine_field_T": null}}}, "structure": {"cell": {"a": 9.254, "c": 10.748}, "sites": [["Li", "6a", 0, 0, 0.25], ["Ca", "18e", 0.3542, 0, 0.25], ["Os", "6b", 0, 0, 0], ["O", "36f", 0.0288, 0.1847, 0.3937]], "relaxed_in": "r²SCAN", "starting_structure": "a measured one from the Crystallography Open Database"}, "ground_state": {"method": "r²SCAN", "program": "dft", "energy_above_hull_meV_per_atom": 0, "magnetic_order": "antiferromagnetic"}, "notes_on_the_results": {"notes": ["At Os the calculation gives a contact hyperfine field of size 99.0 T.", "By Löwdin's projections in the DFT code, Os's d orbitals hold 5.78 electrons, and dxy + dx²−y² − (dxz + dyz)/2 − dz² is 0.00, with z along the axis of Vzz. These counts move charge from anions to cations, so they compare only between sites with like neighbours, and to about 0.03 electron. A positive imbalance makes Vzz more positive, but uneven p orbitals, which aren't counted, often outweigh it.", "The remaining notes are on the crystal's structure and ground state.", "Without a U, the gap in r²SCAN of a compound with moments on an open d shell can be several times too narrow."]}, "run_times": {"this_property": ["r²SCAN single point with electric field gradients (22 atoms, 175 k-points, spin-polarised): 2.2 min on 4 vCPUs (Intel Xeon).", "r²SCAN single point (22 atoms, 175 k-points, spin-polarised): 28 s on 16 vCPUs (AMD EPYC).", "Together these used 16 vCPU-minutes."]}}